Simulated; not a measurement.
{"formula": "KHfS2F", "space_group": "P2_1/m", "property": "point defect", "of": {"defect": "Ba on K's site"}, "method": {"name": "HSE06 supercell at one k-point, with the atoms held where r²SCAN left them after a search in PBEsol, and corrected for its size", "program": "VASP 6.6.1, with our DFT code for the band gap and the permittivities, and pydefect 0.10.1 for the correction"}, "notes": ["Charges from +1 to −1 were calculated, in a supercell of 50 atoms whose images lie 10.3 Å apart. There, at one mean-value k-point, away from Γ, VASP relaxed nine defect structures with PBEsol, and then, with r²SCAN, the best at each charge that the defect held. A relaxation stops, often at its first step in the second functional, once it is predicted to gain under 4 meV more in the first or 8 meV in the second, and that gain is counted. One that runs out of steps may have up to 50 meV left. The size correction (after Kumagai and Oba) uses a static permittivity of 6 to 27 by axis.", "Only the nearest neighbours are listed, so longer bonds may be left out.", "The remaining notes are on the crystal's structure and ground state.", "The gap in r²SCAN is typically 20 to 30% too narrow, by our tests."], "caution": "Some of these results are doubtful; see the notes after them.", "structure": {"cell": {"a": 7.565, "b": 3.702, "c": 8.61, "beta": 107.87}, "sites": [["K", "2e", 0.203, 0.25, 0.3039], ["Hf", "2e", 0.3259, 0.25, 0.8231], ["S", "2e", 0.657, 0.25, 0.3662], ["S", "2e", 0.6822, 0.25, 0.9657], ["F", "2e", 0.0506, 0.25, 0.7591]], "relaxed_in": "r²SCAN", "starting_structure": "a guess, made by putting other elements into another crystal's structure, and relaxing or resizing it with learned potentials"}, "values": {"host_band_gap_eV": 2.75, "stable_charges": [1, 0], "transition_levels": [{"charges": "+1/0", "above_valence_band_eV": 2.67, "below_conduction_band_eV": 0.08, "kind": "shallow donor"}]}, "ground_state": {"method": "r²SCAN", "program": "our DFT code", "energy_above_hull_meV_per_atom": 0, "magnetic_order": "none"}, "notes_on_the_results": {"notes": ["VASP then ran HSE06 on two of the defect's structures and on the perfect cell, with the atoms held. Those are the states that were stable in r²SCAN or might become so, and the hybrid hasn't tested any other charge. The valence-band top is the perfect cell's highest level, moved by r²SCAN's step from its k-point to the true top, and the gap of 2.7 eV is HSE06's by our DFT code. These values leave out spin–orbit coupling, which hardly changes the ground state's gap.", "As the Fermi level rises through the gap, the defect's charge goes from +1 to 0. (+1/0) is shallow: no deeper state of its electron was found, and a hydrogen-like model with a calculated band mass of 0.74 free-electron masses binds it by roughly 0.082 eV. No negative state was found to be stable in the gap.", "Counting from the valence-band top, the study from r²SCAN's energies, in the same gap, has (+1/0) shallow, about 0.082 eV from the conduction-band bottom by a hydrogen-like model.", "At a charge of +1, it has 2 F at 2.61 Å and 5 S at 3.23 to 3.28 Å, where K had 2 F at 2.60 Å and 5 S at 3.28 to 3.31 Å.", "In HSE06 some of the charge is in a band at a charge of 0, so that state is left out.", "At a charge of −1 the extra electrons spread widely from each of the search's usual starting structures that settled in PBEsol, whose conduction band lies too low. So three distorted starting structures were relaxed again at a k-point where that band lies 0.23 eV higher. None gave a settled structure with those electrons localised in the gap. A DX centre isn't ruled out.", "These further numbers aren't settled. A state at a charge of 0 isn't counted, since some of the charge is in a band. If it is counted, then by HSE06's own states, at +1 and 0, (+1/0) lies 0.13 eV below the conduction-band bottom. The energy of so spread an electron depends on the cell. At its one k-point, the perfect crystal's lowest empty level lies 0.20 eV above the conduction-band bottom, and the electron gains up to 0.11 eV by exchange with itself.", "A shallow level's depth isn't the hybrid's own, since the model takes its mass and permittivity from the study in r²SCAN. HSE06 often makes so wide a gap too narrow, by a few tenths of an eV or, in the widest, by over 2 eV, so levels may lie further from one edge or both than is given, and one just inside the true gap may be missed."], "on_the_method": {"known_error": "Twenty donors' levels were 0.13 eV from measured ones on average, but the eight deeper than 0.1 eV were 0.3 off and the worst 1.2."}}, "run_times": {"this_property": ["Our DFT code, r²SCAN single point (10 atoms, 36 k-points): 15 s on 4 vCPUs (Intel Xeon).", "Our DFT code, HSE06 single point with band energies (10 atoms, 48 k-points, bands at 2 k-points): 1.9 min on 16 vCPUs (Intel Xeon).", "Our DFT code, r²SCAN single point with band energies (10 atoms, 80 k-points, bands at 4 k-points): 20 s on 4 vCPUs (Intel Xeon).", "Our DFT code, r²SCAN DFPT Γ-point phonons, permittivity and Born charges with their ground state (10 atoms, 72 k-points, further k-points of its own for the field's response): 42 s on 16 vCPUs (AMD EPYC).", "pydefect, finite-size charge corrections, 9 runs: 2 s each on 4 vCPUs (Intel Xeon), summing to 18 s.", "Its runs, timed or not, include those on the perfect crystal, and the semilocal search for the defect's structures."]}}